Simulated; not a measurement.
{"formula": "Rb2PbUTe4", "space_group": "P2/m", "property": "effective masses", "method": {"name": "r²SCAN+rVV10 without spin–orbit coupling or phonons, as the bare bands' conductivity masses, averaged over each edge's carriers at 300 K", "program": "The DFT code and BoltzTraP2 26.3.1"}, "notes": ["A carrier's mass is the harmonic mean over directions.", "The distance to the next band is the least at one k-point, among the states within 0.1 eV of the edge.", "The moments are held in their order, which a real crystal may have lost at 300 K. Another order, even of nearly the same energy, can halve or double a heavy mass.", "Values are capped at 50 mₑ. A heavier mass is only rough, and the interpolation's noise can make it far too light.", "In reality an actinide's 5f bands are much changed by spin–orbit coupling and by correlation, which are left out, so the figures for any edge that is made of them are only a rough guide.", "The remaining notes are on the crystal's structure and ground state.", "A partly filled 5f shell has several states in r²SCAN, and a calculation can end in one that is up to 0.1 eV per atom above the lowest, with another gap and another ranking of the magnetic orders.", "The ground state's moments on uranium are the spins alone, without the orbital moments that spin–orbit coupling brings. The real moments on uranium, and their order, may be quite different, or they may vanish.", "With moments on an open 5f shell, the gap in r²SCAN+rVV10 was typically one to two thirds of HSE06's in our tests, both without spin–orbit coupling, which may narrow them.", "With spin–orbit coupling a gap in r²SCAN+rVV10 is usually too narrow, so it needn't be nearer the real one than the gap without.", "r²SCAN+rVV10 can choose the wrong magnetic order, or give one to a crystal that really has none."], "caution": "Some of these results are doubtful; see the notes after them.", "values": {"electron_mass_mₑ": 6.0, "electron_masses_by_direction_mₑ": {"along b": 2.5, "along [10−1]": 9.7, "at 4° from [101]": "over 50"}, "electron_density_of_states_mass_mₑ": 5.5, "effective_density_of_conduction_states_at_300_K_per_cm3": 3.2e+20, "distance_to_the_next_conduction_band_of_its_spin_eV": 0.22, "hole_mass_mₑ": 1.3, "hole_masses_by_direction_mₑ": {"along b": 0.44, "along [101]": 22, "at 5° from [10−1]": "over 50"}, "hole_density_of_states_mass_mₑ": 3.0, "effective_density_of_valence_states_at_300_K_per_cm3": 1.3e+20, "distance_to_the_next_valence_band_of_its_spin_eV": 0.29}, "structure": {"cell": {"a": 8.045, "b": 4.627, "c": 8.735, "beta": 107.33}, "sites": [["Rb", "1a", 0, 0, 0], ["Rb", "1e", 0.5, 0.5, 0], ["Pb", "1f", 0, 0.5, 0.5], ["U", "1g", 0.5, 0, 0.5], ["Te", "2m", 0.2545, 0, 0.7048], ["Te", "2n", 0.2784, 0.5, 0.2975]], "relaxed_in": "r²SCAN+rVV10", "starting_structure": "a calculated one from the Alexandria database"}, "ground_state": {"method": "r²SCAN+rVV10", "program": "dft", "energy_above_hull_meV_per_atom": 0, "magnetic_order": "antiferromagnetic", "kind_of_order_is_decided_in_this_method": false}, "notes_on_the_results": {"notes": ["Electrons: 2.53 mₑ along b, 9.69 along [10−1] and 410 at 4° from [101], with a harmonic mean of 6.00. Their density-of-states mass, with all bands and valleys, is 5.49 mₑ. At the edge's own wavevector, the next band of its spin lies 0.29 eV higher. Among the states within 0.1 eV of the edge, that vertical distance falls to about 0.22 eV.", "Holes: 0.44 mₑ along b, 21.9 along [101] and 2800 at 5° from [10−1], with a harmonic mean of 1.29. Their density-of-states mass, with all bands and valleys, is 3.02 mₑ. At the edge's own wavevector, the next band of its spin lies 0.38 eV lower. Among the states within 0.1 eV of the edge, that vertical distance falls to about 0.29 eV.", "HSE06 puts a band edge in another valley, so the masses may differ from these.", "The gap of these bands, 0.52 eV, is well under HSE06's, 1.56, so their edges may be other states than the real ones, or have other shapes.", "The magnetic cell is twice as large as the crystal's primitive cell. That folds the bands, so the next band can be the same one, brought from another wavevector.", "The remaining notes are on the crystal's structure and ground state.", "The magnetic order is undecided, since the lowest states are too close to rank with confidence."], "on_the_method": {"known_error": "We have no test on magnets or on bands as narrow as its electrons', whose masses depend strongly on the functional, and whose real carriers often hop as small polarons."}}, "run_times": {"this_property": ["r²SCAN+rVV10 single point with band energies, 6 runs (16 atoms, 64 k-points, spin-polarised): from 3.5 min (bands at 202 k-points) to 6.5 min (bands at 320 k-points) on 16 vCPUs (Intel Xeon), summing to 32 min.", "BoltzTraP2, band interpolation and Boltzmann transport (16 atoms, 12 bands, 626 irreducible k-points): 12 s on 4 vCPUs (Intel Xeon).", "Together these used 8.5 vCPU-hours."]}}